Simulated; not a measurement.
{"formula": "Sc3In2Al", "space_group": "P4/mmm", "property": "plasma frequency and Fermi velocity", "method": {"name": "r²SCAN", "program": "The DFT code and BoltzTraP2 26.3.1", "known_error": "In our tests on 28 metals, its plasma frequencies missed the measured ones by 13% in the median and were mostly too high, most of all in the magnets Fe and FeSn, at 1.7 and 2.6 times the measured."}, "notes": ["BoltzTraP2 interpolated the bands from 600 irreducible k-points. The sums over the Fermi surface are at 300 K, without spin–orbit coupling. The plasma frequency is Drude's, unscreened. All electrons are taken to have one mean free path λ, which isn't calculated. Correlations that make electrons heavier are left out.", "These are the figures of the magnetic order that is given, and can change much with that order.", "The remaining notes are on the crystal's structure and ground state.", "r²SCAN can give a metal moments that are too large, or that the real one lacks, and can choose the wrong order."], "caution": "The crystal's structure or ground state is in some doubt; see the notes after the results.", "values": {"plasma_frequency_eV": 3.4, "rms_fermi_velocity_1e5_m_per_s": 4.12, "resistivity_times_mean_free_path_1e-16_ohm_m2": 19.2, "lowest_plasma_frequency_eV": 2.7, "highest_plasma_frequency_eV": 3.71, "resistivity_times_mean_free_path_along_best_axis_1e-16_ohm_m2": 16.3, "resistivity_times_mean_free_path_along_worst_axis_1e-16_ohm_m2": 30.2}, "structure": {"cell": {"a": 3.152, "c": 12.867}, "sites": [["Sc", "1a", 0, 0, 0], ["Sc", "2g", 0, 0, 0.3447], ["In", "2h", 0.5, 0.5, 0.1712], ["Al", "1d", 0.5, 0.5, 0.5]], "relaxed_in": "r²SCAN", "starting_structure": "a calculated one from the Alexandria database"}, "ground_state": {"method": "r²SCAN", "program": "dft", "energy_above_hull_meV_per_atom": 7, "magnetic_order": "antiferromagnetic", "kind_of_order_is_decided_in_this_method": false}, "notes_on_the_results": {"notes": ["The plasma frequency is 3.71 eV in the ab plane and 2.70 along c, with a root mean square of 3.40. On their own k-mesh, these sums have 0.56 states per eV and atom at the Fermi level.", "The resistivity times λ is 16.3 × 10⁻¹⁶ Ω m² in the ab plane and 30.2 along c, with a harmonic mean of 19.2.", "The remaining notes are on the crystal's structure and ground state.", "The magnetic order is undecided, since the lowest states are too close to rank with confidence."]}, "run_times": {"this_property": ["r²SCAN single point with band energies, 7 runs (12 atoms, 338 k-points, spin-polarised): from 12 s (bands at 49 k-points) to 52 s (bands at 600 k-points) on 16 vCPUs (AMD EPYC), summing to 4.3 min.", "BoltzTraP2, band interpolation and Boltzmann transport, 4 runs (12 atoms, 22 bands): from 13 s (260 irreducible k-points) to 17 s (600 irreducible k-points) on 4 vCPUs (AMD EPYC), summing to 61 s.", "Together these used 73 vCPU-minutes."]}}